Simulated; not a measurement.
{"material": "amorphous Hf₈₂Al₁₈ oxynitride with 14% N", "nominal_atomic_percent": {"Al": 6.46, "Hf": 29.44, "N": 8.97, "O": 55.12}, "how_its_cells_were_made": "The learned potential PET-MAD-S 1.6 cooled 6 melts of about 101 atoms (starting temperature 4000 to 4500 K) at 87 to 98 K/ps, with its pressure corrected to DFT's, to 45% of their starting temperature, and then to 300 K in a few ps. VASP, in r²SCAN+rVV10 without spin, then relaxed each glass's atoms and volume at 0 K. Springs kept the hot anions from pairing. So fast a quench leaves more disorder than a real glass has, and the composition may really crystallise or unmix.", "cell": "Number 4 of 6. One cell's values scatter about the glass's.", "atoms_in_the_cell": {"Al": 7, "Hf": 29, "N": 9, "O": 55}, "structure": {"method": "A learned potential's quench, last relaxed in r²SCAN+rVV10 by our DFT code.", "cubic_cell_side_angstrom": 10.731, "positions_angstrom": {"Al": [[9.23, 0.58, 2.17], [7.66, 1.72, 4.75], [0.97, 10.59, 1.31], [6.02, 4.0, 2.93], [6.02, 3.28, 10.7], [0.15, 5.13, 9.1], [8.86, 8.33, 8.91]], "Hf": [[6.85, 8.95, 0.68], [0.15, 0.58, 6.11], [3.11, 0.21, 7.65], [10.54, 6.42, 6.39], [9.8, 3.45, 4.31], [4.37, 8.17, 8.69], [8.45, 9.18, 5.89], [1.22, 2.44, 9.99], [6.51, 0.26, 8.47], [0.22, 5.32, 1.65], [3.45, 9.22, 2.0], [5.24, 6.87, 3.17], [1.38, 7.98, 9.81], [8.4, 6.23, 3.33], [8.9, 3.43, 0.58], [2.7, 8.4, 5.13], [4.5, 2.11, 5.24], [1.44, 3.32, 6.95], [9.52, 0.44, 9.42], [4.23, 0.89, 10.72], [1.95, 2.51, 2.31], [3.53, 5.46, 0.61], [5.79, 5.82, 5.92], [5.97, 0.76, 2.64], [3.06, 4.85, 4.37], [10.67, 8.61, 3.57], [8.48, 3.42, 7.8], [6.6, 5.89, 9.18], [5.52, 9.65, 5.42]], "N": [[5.14, 10.08, 1.13], [7.82, 9.83, 9.71], [4.36, 4.96, 2.54], [6.63, 5.43, 4.0], [9.23, 4.48, 2.5], [8.63, 2.7, 5.88], [6.16, 2.45, 3.96], [0.9, 7.62, 5.23], [3.93, 6.6, 4.92]], "O": [[8.01, 1.51, 8.33], [2.42, 9.19, 8.64], [0.7, 1.51, 7.86], [7.5, 3.95, 9.72], [1.38, 4.44, 3.11], [5.18, 2.09, 1.33], [7.04, 7.43, 2.09], [1.6, 4.98, 5.89], [9.52, 10.38, 7.29], [5.36, 6.7, 7.73], [10.25, 7.03, 2.38], [2.83, 1.32, 9.34], [5.77, 7.75, 10.09], [0.57, 2.42, 5.28], [7.58, 10.4, 2.1], [4.01, 9.02, 6.68], [0.51, 0.6, 10.51], [0.37, 3.21, 0.99], [3.25, 6.91, 9.63], [9.09, 7.73, 7.19], [0.48, 1.2, 2.53], [7.12, 4.94, 7.35], [8.17, 6.92, 9.63], [10.19, 9.8, 1.93], [6.97, 3.76, 1.41], [3.03, 2.18, 6.76], [4.48, 8.75, 3.74], [10.16, 4.55, 7.54], [10.35, 9.03, 9.54], [4.6, 0.36, 4.1], [8.85, 1.39, 0.6], [9.94, 5.14, 10.57], [4.6, 4.15, 5.65], [3.09, 2.7, 3.97], [6.44, 7.84, 5.22], [5.68, 1.87, 9.63], [3.96, 7.34, 1.56], [1.59, 6.16, 0.45], [5.13, 4.8, 10.28], [1.93, 9.25, 3.42], [1.9, 10.36, 6.08], [7.21, 10.72, 4.86], [9.94, 10.17, 4.74], [0.56, 6.68, 8.4], [4.67, 10.24, 9.11], [8.8, 1.8, 3.39], [9.51, 5.36, 4.99], [1.82, 9.06, 0.77], [9.9, 2.75, 9.43], [2.81, 3.32, 0.58], [6.8, 9.5, 7.13], [8.95, 7.87, 4.44], [2.72, 0.62, 1.48], [5.08, 0.7, 6.74], [1.59, 4.09, 8.86]]}}, "density": {"method": "The volume that VASP's r²SCAN+rVV10 gave after the learned potential's quench.", "known_error": "It was 4% from the measured density (root mean square) in 45 oxide glasses and dense films.", "g_per_cm3": 8.56}, "thermal_conductivity": {"method": "Calculated by the harmonic theory of Allen and Feldman, in r²SCAN+rVV10 without spin, by our plane-wave PAW DFT code. That relaxed the cell's atoms again at its volume, to 0.003 eV/Å, and found its force constants by perturbation theory, at 500 eV and Γ. They were interpolated to 4×4×4 wavevectors, with the long-ranged forces of the Born charges. A mode's diffusivity sums its couplings to the others by the heat flux, and we gave that sum's delta function a Gaussian's standard deviation of 1.2 meV, which is four spacings of the lower half of the modes. The modes have Bose–Einstein statistics, and the structure is frozen at every temperature. Anharmonicity, the long free paths of sound waves, any electrons' heat and a film's interfaces are left out.", "known_error": "It usually reads low, and it failed its check on films. For about 55 bulk oxide glasses at room temperature, it gave a median 0.8 of the measured value, and 0.65 to 1.1 for eight in ten. About a quarter of those were measured as diffusivities, which we multiplied by our own heat capacities. For 19 oxide and nitride films the median was 0.8 too, but that range was 0.5 to 1.6, and it predicted the changes between one laboratory's films no better than assuming none. In–Zn and In–Ga–Zn oxides read 0.45 to 0.75, and no oxide of Hf or Zr could be checked. Other temperatures are nearly unchecked, and the cold values can be much lower still, as Si₃N₄'s was at 100 K.", "at_300_k_w_per_m_k": 0.789, "along_x_y_and_z_at_300_k_w_per_m_k": [0.781, 0.815, 0.771], "by_temperature_w_per_m_k": {"100 K": 0.374, "150 K": 0.52, "200 K": 0.636, "250 K": 0.724, "300 K": 0.789, "400 K": 0.872, "500 K": 0.92, "600 K": 0.948}}, "dielectric_response": {"method": "Perturbation theory in r²SCAN+rVV10 by our DFT code, on a shifted 2×2×2 mesh, with the ions' part from the harmonic modes at Γ. One soft mode can dominate that part in a cell.", "known_error": "These weren't themselves checked against measurements. In 356 oxide cells both constants were a median 2% above those of a method in VASP, whose static constant erred by about 25% against measured oxides. That one was 1.6 to 1.8 times too high for five of nine films with much La or Zr, and only 0.4 to 0.6 of the four highest measured constants, those of Nb₂O₅, SrTa₂O₆, LaLuO₃ and a bismuth borate.", "electronic_dielectric_constant": 4.45, "static_dielectric_constant": 20.1, "mean_born_charges_e": {"Al": 3.0, "Hf": 4.86, "N": -2.99, "O": -2.46}}, "run_times": ["r²SCAN+rVV10 relaxation, perturbation theory with a field and Allen–Feldman sums in our DFT code (100 atoms): 867 s on 16 vCPUs (AMD EPYC)."]}